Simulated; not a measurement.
{"formula": "Ca6RhPd", "space_group": "C2/m", "property": "electric field gradients and quadrupole couplings", "method": {"name": "r²SCAN+rVV10", "program": "our DFT code", "known_error": "These runs use our DFT code's usual PAW data, as the ground state did."}, "notes": ["The gradients are for atoms at rest. Vzz is the tensor's principal value of largest size. A coupling is the size of eQVzz/h, for the isotope's tabulated quadrupole moment Q (Stone, IAEA, INDC(NDS)-0833, 2021). A site's number counts its element's sites in the structure's order.", "The gradients are those of the magnetic state, whose order, uneven filling of the orbitals or slight distortion can give a site a gradient or an asymmetry that the structure's symmetry forbids. Where it makes a site's atoms differ, the largest is given. An NQR line leaves out the hyperfine field of that order, which would split it."], "caution": "Some of these results are doubtful; see the notes after them.", "structure": {"cell": {"a": 6.948, "b": 11.719, "c": 6.946, "beta": 107.53}, "sites": [["Ca", "4i", 0.2479, 0, 0.7553], ["Ca", "8j", 0.2424, 0.1629, 0.2447], ["Rh", "2a", 0, 0, 0], ["Pd", "2d", 0, 0.5, 0.5]], "relaxed_in": "r²SCAN+rVV10", "starting_structure": "a calculated one from the Alexandria database"}, "values": {"sites": {"Ca1": {"Vzz_1e21_V_per_m2": -3.97, "asymmetry": 0.09, "Vzz_axis": "along its bonds to Pd and Rh", "isotope": "43Ca", "quadrupole_coupling_size_MHz": 3.91, "highest_NQR_line_MHz": 0.838}, "Ca2": {"Vzz_1e21_V_per_m2": 1.81, "asymmetry": 0.84, "Vzz_axis": "at 89° to its shortest bond (to Rh)", "isotope": "43Ca", "quadrupole_coupling_size_MHz": 1.78, "highest_NQR_line_MHz": 0.353}, "Rh": {"Vzz_1e21_V_per_m2": -0.91, "asymmetry": 0.57}, "Pd": {"Vzz_1e21_V_per_m2": -2.18, "asymmetry": 0.08, "isotope": "105Pd", "quadrupole_coupling_size_MHz": 34.8, "highest_NQR_line_MHz": 10.4}}}, "ground_state": {"method": "r²SCAN+rVV10", "program": "our DFT code", "energy_above_hull_meV_per_atom": 68, "magnetic_order": "ferromagnetic", "kind_of_order_is_decided_in_this_method": false}, "notes_on_the_results": {"notes": ["The gradient at Pd is what is left of large parts that cancel. In our repeats of gradients over 0.3 × 10²¹ V/m² that passed our other checks, our DFT code's and VASP's sizes differed by over a quarter at 3 of 36 sites of Pd.", "At Rh and Pd, a coarser mesh of k-points may change the gradient by up to a quarter, or by 0.04 × 10²¹ V/m² where it is small.", "Where the asymmetry is near 1, Vzz's sign and axis say little.", "The remaining notes are on the crystal's structure and ground state.", "The magnetic order is undecided, since no order with opposed spins was tried. DFT often gives a metal weak moments that the real one lacks, so this one's may not be real."]}, "run_times": {"this_property": ["Our DFT code, r²SCAN+rVV10 single point with electric field gradients (8 atoms, 1,470 k-points, spin-polarised): 9.4 min on 16 vCPUs (Intel Xeon).", "Our DFT code, r²SCAN+rVV10 single point with electric field gradients on a coarser k-mesh as a check (8 atoms, 720 k-points, spin-polarised): 3.4 min on 16 vCPUs (Intel Xeon).", "Together these used 3.4 vCPU-hours."]}}